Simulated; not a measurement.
{"formula": "CsBr", "space_group": "Pm-3m", "property": "the gap in a hybrid that is tuned to an exact condition in this crystal", "method": {"name": "an optimally tuned hybrid, starting from the crystal as relaxed in r²SCAN+rVV10", "program": "Our DFT code; Quantum ESPRESSO 7.5 and the patched development version 8.0dev_s227 for the tuning; Wannier90 4.0.3", "run_in": "an optimally tuned hybrid with spin–orbit coupling", "in_general": "It is a PBE-based variant of Wing et al.'s hybrid (arXiv:2012.03278). Exact exchange has a share 1/ε∞ at long range. At short range it is tuned until removing an electron from a valence Wannier function costs its level's depth. Elements beyond Ni bring spin–orbit coupling. On 16 simple solids' measured cells, ours missed measured gaps by 0.13 eV on average, 0.4 at worst, allowing for omitted zero-point motion. Quantum ESPRESSO gives the energies, Wannier90 the function, pydefect the images' term and our DFT code the bands. Our own scripts find the share and the function's level and spread, and take spin–orbit coupling and off-mesh edges from a simpler hybrid.", "caveats": ["With r²SCAN's permittivity in place of a hybrid's, this version's gaps lay 0.1 eV under the published method's on average in 16 solids, and 0.3 eV under at most."]}, "notes": ["The crystal as relaxed in r²SCAN+rVV10 was calculated, with no atom moved, in a hybrid based on PBE whose share of exact exchange changes smoothly with the distance between electrons, from one value to another, and is half-way at 1.3 Å. That distance, set by a range parameter of 0.2 per bohr, is held fixed. Quantum ESPRESSO and Wannier90 tuned the share, and our DFT code gave the bands.", "The share at short range was tuned on a Wannier function of the topmost isolated valence bands (3 per formula unit), the one whose mean level was highest in a first trial. Its centre is at Br, and its spread is 2.42 Å².", "This is the gap of a rigid lattice. Zero-point motion narrows MgO's by 0.5 eV and LiF's by 1.2 (Miglio et al., arXiv:2011.12765; Engel et al., arXiv:2205.04265)."], "values": {"band_gap_by_the_optimally_tuned_hybrid_in_eV": 7.41, "excess_of_the_least_direct_gap_over_the_band_gap_by_the_optimally_tuned_hybrid_in_eV": 0, "tuned_share_of_exact_exchange_at_short_range_in_%": 47.6, "spread_of_the_Wannier_function_that_it's_tuned_on_in_Å²": 2.42}, "structure": {"cell": {"a": 4.261}, "sites": [["Cs", "1a", 0, 0, 0], ["Br", "1b", 0.5, 0.5, 0.5]], "relaxed_in": "r²SCAN+rVV10", "starting_structure": "a measured one from the Crystallography Open Database"}, "notes_on_the_results": {"notes": ["At long range the share is 33.9%, the inverse of the electronic permittivity, which by perturbation theory in r²SCAN is 2.95.", "In exact theory, taking an electron out of the highest filled level costs just that level's depth. A solid's bands are too spread out to show whether a hybrid obeys this, so it is asked of the function. In a cell of 18 atoms, with 0.79 eV added for the hole's periodic images, taking the electron out cost 0.30 eV more than the depth at a share of 34%, and 0.03 eV less than the depth at a share of 49%. A straight line through those gives the tuned share, 47.6%. An error of a tenth in the images' term would move that by 3.6 points.", "Band gap in the tuned hybrid, with spin–orbit coupling: 7.41 eV, direct, at Γ. Without the coupling the band gap is 7.62 eV."]}, "run_times": {"this_calculation": ["Our DFT code, r²SCAN DFPT permittivity and Born charges with their ground state (2 atoms, 108 k-points, 144-point k-mesh for the field's response in a reduced basis): 25 s on 4 vCPUs (Intel Xeon Platinum 8488C).", "pydefect, image-charge correction: 2 s on 4 vCPUs (Intel Xeon).", "Our DFT code, PBE-based global hybrid single point with band energies (2 atoms, 54 k-points, bands at 3 k-points): 9 s on 16 vCPUs (Intel Xeon).", "Our DFT code, range-separated hybrid single point (2 atoms, 54 k-points): 3 s on 16 vCPUs (AMD EPYC).", "Our DFT code, r²SCAN+SOC single point with band energies (2 atoms, 5×5×5 k-mesh, with a search for the band edges over many further k-points): 5 s on 4 vCPUs (AMD EPYC).", "Our DFT code, PBE-based global hybrid+SOC single point (2 atoms, 54 k-points): 7 s on 16 vCPUs (AMD EPYC)."]}}